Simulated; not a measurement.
{"formula": "Li3N", "space_group": "P6/mmm", "property": "an insulator's quasiparticle gap, as photoemission measures it", "method": {"name": "G₀W₀, starting from the crystal as relaxed in r²SCAN", "program": "dft", "settings": {"start": "r²SCAN"}, "as_run": ["G₀W₀ from r²SCAN, by the DFT code, on the structure that r²SCAN relaxed in the DFT code, with the screening's full dependence on frequency and without spin–orbit coupling or phonons."], "by_quantity": ["band gap, least direct gap: G₀W₀ from r²SCAN"], "in_general": "One step of many-body perturbation theory corrects a starting functional's band edges for screened exchange and correlation. Excitons, phonons and spin–orbit coupling, which usually lower absorption edges, are left out. Started from r²SCAN it averaged 0.1 eV above 24 simple solids' measured gaps, and started from HSE06 0.3, scattering by 0.2. From r²SCAN, shallow filled d levels left gaps too narrow, by 1.4 eV in CuCl and 0.5 in ZnO, probably partly because our basis is incomplete. The DFT code calculates the quasiparticle levels. Our own scripts extrapolate them in plane waves and k-points, interpolate the corrections onto the crystal's denser bands, and for heavy atoms may estimate spin–orbit coupling from its effect in r²SCAN."}, "notes": ["G₀W₀ from r²SCAN, by the DFT code, on the structure that r²SCAN relaxed in the DFT code, with the screening's full dependence on frequency and without spin–orbit coupling or phonons."], "structure": {"cell": {"a": 3.61, "c": 3.856}, "sites": [["Li", "1a", 0, 0, 0], ["Li", "2d", "1/3", "2/3", 0.5], ["N", "1b", 0, 0, 0.5]], "relaxed_in": "r²SCAN", "starting_structure": "a measured one from the Crystallography Open Database"}, "values": {"band_gap_by_G₀W₀_from_r²SCAN_in_eV": 2.3, "least_direct_gap_by_G₀W₀_from_r²SCAN_in_eV": 2.51, "excess_of_the_least_direct_gap_over_the_band_gap_by_G₀W₀_from_r²SCAN_in_eV": 0.2}, "notes_on_the_results": {"notes": ["Band gap by G₀W₀: 2.30 eV, indirect, from A to Γ. The least direct gap is 2.51 eV, at Γ.", "In r²SCAN, G₀W₀'s two edge states lie 1.48 eV apart. With bare exact exchange in place of r²SCAN's exchange and correlation they would lie 8.0 eV apart, so screening takes back 5.7 eV. The quasiparticles' weights Z are 0.70 at the top and 0.77 at the bottom.", "Convergence: 512 k-points, with the screening and the empty bands cut off at 100 eV, give an unconverged 1.85 eV. Extrapolating the mesh, from 216 and 512 points, changes that by 0.00 eV. Extrapolating the basis, by runs with harder PAW files and cutoffs of up to 600 eV on a coarser mesh, changes it by +0.45 eV. The numerical error is about ±0.06 eV, mostly from the basis."], "on_the_method": {"caveats": ["The numerical error is about ±0.06 eV, mostly from the basis."], "uncertainty_of_the_calculation": {"band gap": "0.06 eV"}}}, "run_times": {"this_calculation": ["G₀W₀@r²SCAN quasiparticle energies with their ground state, 6 runs (4 atoms): from 2 s (24 k-points, 106 bands, 100 eV screening cutoff) to 6.7 min (24 k-points, 1,459 bands, 600 eV screening cutoff) on 4 vCPUs (AMD EPYC), summing to 11 min.", "r²SCAN single point with band energies (4 atoms, 294 k-points, bands at 68 k-points): 1 s on 4 vCPUs (AMD EPYC).", "Together these used 43 vCPU-minutes."]}}